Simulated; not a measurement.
{"formula": "Zr2Ir4Zn3", "space_group": "C2/m", "property": "Bader charges", "method": {"name": "r²SCAN, with Bader's analysis of the density", "program": "our DFT code", "known_error": "In our tests on over 100 crystals, our DFT code's and VASP's mean charges of an element differed by 0.01 e in the median, and by about 0.3 e at most, in perchlorates, where our DFT code's match a calculation with all the electrons."}, "notes": ["Sites are numbered by element in the order of the structure's list, and are given only where an element's atoms differ by 0.05 e or more.", "A Bader charge is not an oxidation state: in a salt it's usually smaller, and in an alloy it also counts how the atoms share the space.", "Our own script averages the atoms' charges, and gives any maximum of the density on a bond between two like atoms of a non-metal or metalloid to those atoms.", "Electrons between the atoms, as in an electride, count as an atom's unless the density has a maximum there.", "The values leave out spin–orbit coupling."], "structure": {"cell": {"a": 8.498, "b": 4.128, "c": 8.228, "beta": 105.44}, "sites": [["Zr", "4i", 0.3239, 0, 0.7783], ["Ir", "4i", 0.0205, 0, 0.3473], ["Ir", "4i", 0.3397, 0, 0.1114], ["Zn", "2a", 0, 0, 0], ["Zn", "4i", 0.3491, 0, 0.4406]], "relaxed_in": "r²SCAN", "starting_structure": "a calculated one from the Alexandria database"}, "values": {"mean_charges_e": {"Zr": 1.76, "Ir": -1.09, "Zn": 0.29}, "charges_of_unlike_sites_e": {"Zn1": 0.35, "Zn2": 0.25}, "mean_basin_volumes_Å3": {"Zr": 12.0, "Ir": 19.9, "Zn": 11.8}}, "ground_state": {"method": "r²SCAN", "program": "our DFT code", "energy_above_hull_meV_per_atom": 71, "magnetic_order": "none"}, "run_times": {"this_property": ["Our DFT code, r²SCAN single point with Bader charges (9 atoms, 648 k-points): 22 s on 16 vCPUs (Intel Xeon)."]}}